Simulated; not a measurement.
{"step": "CH3C(C)(O)O* → CH3C(O)O* + C*", "face": "Ir(100)", "about": "Part of a network of reactions for the thermal atomic layer deposition of Ir on itself. The slab was cut from the crystal at rev-vdW-DF2's lattice (a = 3.859 Å), and is 7.7 Å thick, with its lowest 60% of atoms held. In rev-vdW-DF2 its surface energy is 22% above that of the lowest face that was tried, (111). In rev-vdW-DF2's tests of this slab with Cl, CO and an adatom, a finer k-mesh than the energies' moved an energy of adsorption by up to 0.009 eV (0.5%), a wider cell (where the site was the same) by 0.02 eV (0.9%), and more held layers by 0.06 eV (3.3%), where the percentages are of those energies' mean size. This face is as it was cut. A real clean Ir(100) takes on a denser, nearly hexagonal top layer, which many adsorbates undo, and which wasn't calculated.", "method": "Plane-wave PAW DFT in our DFT code. rev-vdW-DF2 made the structures and vibrations, from starts that learned potentials proposed, and r²SCAN+rVV10, optB88-vdW and RPBE are single points on those structures. optB88-vdW is close kin to rev-vdW-DF2, so their agreement shows little, and RPBE has no dispersion, so it binds large fragments too weakly. A star marks what is adsorbed. Each fragment is alone in its cell on a clean face, where a film that grows is crowded and rough. Energies are electronic, with no zero-point energy unless they say so. The slab is Ir80, with its lowest 48 atoms held, in a cell of 1.19 nm² by 25 Å, with a dipole correction. Its k-mesh is 2×2 shifted for structures and 3×3 shifted for energies, which are extrapolated from a Gaussian smearing of 0.2 eV. Each energy had a search for lower electronic states. rev-vdW-DF2's also tested for a magnet, and the other methods have spin only where it found one. Wavenumbers are with the slab held still, so by the reduced mass the stretch of a bond to one of its atoms is too low, by up to about half where that atom is much the lighter. Reactants and products are each at their lowest found, and apart, from runs that aren't among those timed here. Atoms count as bonded within 1.22 times the sum of their covalent radii plus 0.1 Å, and hollows of different stacking aren't told apart.", "search": "The learned potential PET-MAD began 18 scans and 40 guesses with the bonds half made, and refined the lowest, which it also tried at 24 other places. Another learned potential climbed from 32 copies of the lowest tops. DFT tried 1 of the lowest paths, and a lower one may exist. Moves between sites and conformers are taken to be faster than the step. One calculator jumped between all these structures, which is the likely cause of any warning on its trajectory's energy.", "known_errors": ["Against 15 barriers of small molecules on Ru, Rh, Ir and NiAl, derived from measurements (three are those of functionals that match molecular beams, one of them RPBE), the mean absolute error was 0.41 eV (46% of the mean size) in rev-vdW-DF2, 0.50 (55%) in r²SCAN+rVV10, 0.35 (39%) in optB88-vdW and 0.16 (18%) in RPBE. On average rev-vdW-DF2 put the 7 from the gas 0.56 eV (77%) too low, the 5 splittings on the surface 0.29 eV (31%) too low and the 3 recombinations 0.28 eV (22%) too high. In rev-vdW-DF2, 29 differences between them of over 0.2 eV (0.87 on average) were 58% off, and 86% had the right sign. So rev-vdW-DF2 missed our pass mark (0.2 eV and 25%, with differences under 50% off and 85% right in sign). RPBE met it. Trends between faces are barely tested. No measured case had a halogen, a precursor or a large ligand, or was on Mo or a silicide.", "A random 162 steps were searched again on PET-MAD alone, about three times as hard and from another seed. In rev-vdW-DF2 its top was over 0.1 eV lower (about 14% of a typical barrier) in 24, and that much higher in 11. Only 10 of the lower ones were converged saddles that lead to the products, and those were at most 0.5 eV lower.", "As a test of the program alone, VASP made r²SCAN+rVV10 single points on the same structures for 1099 steps of smaller fragments without spin. Its barriers differed from our DFT code's by a mean 0.004 eV (0.6% of their mean size), and by at most 0.03."], "outcome": "The top is a saddle that was converged on DFT's forces, with a negative curvature along its mode. DFT relaxations from its two sides gave the structures before and after it. Those could stop at 0.05 eV/Å, so either may be a shelf and no true minimum.", "top_above_the_reactants_eV": {"rev-vdW-DF2": 0.39, "r²SCAN+rVV10": 0.37, "optB88-vdW": 0.36, "RPBE": 0.35, "range": "0.04 eV, 11% of their mean size (0.03 eV without RPBE)"}, "reaction_energy_eV": {"rev-vdW-DF2": -1.44, "r²SCAN+rVV10": -1.58, "optB88-vdW": -1.41, "RPBE": -1.64, "range": "0.23 eV, 15% of their mean size (0.17 eV without RPBE)", "signs": "agree"}, "rates": {"about": "By transition-state theory, at kT/h over the highest in free energy of the top and the two sides, with no tunnelling, diffusion or count of equivalent paths. Where two fragments meet, a constant is per site, and is to be multiplied by both coverages. The adsorbate's atoms vibrate harmonically on a rigid slab, with imaginary modes and those under 50 cm⁻¹ raised to that, which understates the entropy of what is loosely bound.", "°C": [200, 300, 400], "forward": {"rev-vdW-DF2_zero_point_change_to_the_top_eV": -0.04, "rev-vdW-DF2_prefactor_over_the_top_at_300_°C_per_s": "1.5e+13", "log10_rate_constant_per_s": {"rev-vdW-DF2": [9.4, 10.1, 10.6], "r²SCAN+rVV10": [9.6, 10.3, 10.8], "optB88-vdW": [9.7, 10.4, 10.8], "RPBE": [9.8, 10.5, 10.9], "range": [0.4, 0.4, 0.3], "range_without_RPBE": [0.3, 0.3, 0.2]}}, "backward": {"rev-vdW-DF2_zero_point_change_to_the_top_eV": -0.02, "rev-vdW-DF2_prefactor_over_the_top_at_300_°C_per_s": "3.6e+11", "log10_rate_constant_per_s": {"rev-vdW-DF2": [-7.7, -4.4, -2.0], "r²SCAN+rVV10": [-9.0, -5.4, -2.9], "optB88-vdW": [-7.1, -3.9, -1.6], "RPBE": [-9.4, -5.7, -3.2], "range": [2.3, 1.8, 1.6], "range_without_RPBE": [1.9, 1.5, 1.3]}}}, "in_rev-vdW-DF2": {"apart": {"CH3C(C)(O)O*": "C to 2 Ir; O to 1 Ir (×2)", "CH3C(O)O*": "O to 1 Ir (×2)", "C*": "C to 4 Ir"}, "along_the_path": {"before": {"eV_against_the_top_on_the_structures_mesh": -0.38, "parting_C1–C2_Å": 1.55, "bonded": "C to 2 Ir; O to 1 Ir (×2)"}, "top": {"eV_against_the_top_on_the_structures_mesh": 0.0, "parting_C1–C2_Å": 2.0, "bonded": "C to 2 Ir; O to 1 Ir (×2)"}, "after": {"eV_against_the_top_on_the_structures_mesh": -1.79, "parting_C1–C2_Å": 4.61, "bonded": "C to 4 Ir; O to 1 Ir (×2)"}}, "at_the_top": {"bonds_to_the_slab_Å": {"C1–Ir(s)": [1.9, 1.9], "O7–Ir(s)": [2.0], "O8–Ir(s)": [2.0]}, "own_bonds_Å": {"C2–C3": 1.5, "C3–H4": 1.1, "C3–H5": 1.1, "C3–H6": 1.1, "C2–O7": 1.33, "C2–O8": 1.33}, "bader_charge_e": -0.9, "bader_charges_e": {"C1": -0.36, "C2": 1.29, "C3": 0.05, "H4": 0.04, "H5": 0.04, "H6": 0.04, "O7": -1.0, "O8": -1.0}, "work_function_eV": {"clean": 5.81, "with_it": 5.42}, "d_band_centre_of_the_bonded_atoms_when_clean_eV": -2.02, "largest_move_of_a_slab_atom_Å": 0.15, "wavenumbers_cm-1": "494i 127 145 183 192 194 302 355 473 535 562 614 654 864 966 994 1177 1230 1344 1421 1422 2957 3036 3068", "structure_Å": "C1 0.00 0.00 1.35; C2 0.00 1.66 2.47; C3 0.00 1.20 3.91; H4 0.90 0.61 4.10; H5 0.00 2.09 4.56; H6 -0.90 0.61 4.10; O7 1.14 2.19 2.05; O8 -1.14 2.19 2.05; Ir(s) -1.41 -0.39 0.13; Ir(s) 1.41 -0.39 0.13; Ir(s) 1.43 2.44 0.08; Ir(s) -1.43 2.44 0.08"}}, "run_times": ["a search for a fragment's poses with the learned potential PET-MAD (88 atoms): 757 s on 16 vCPUs (AMD EPYC).", "a search for a step's saddles with the learned potential PET-MAD (88 atoms): 653 s on 16 vCPUs (AMD EPYC).", "rev-vdW-DF2 search for a saddle and its ends in our DFT code, with the learned potential PET-MAD choosing the steps (88 atoms): 1,060 s on 16 vCPUs (Intel Xeon).", "rev-vdW-DF2 relaxation of a slab in our DFT code (80 atoms): 58 s on 16 vCPUs (Intel Xeon).", "rev-vdW-DF2 single point on a slab in our DFT code, with a search for lower electronic states, 3 runs (80 to 88 atoms): 29 to 641 s each on 16 vCPUs (AMD EPYC).", "r²SCAN+rVV10 single point on a slab in our DFT code, with a search for lower electronic states, 2 runs (80 to 88 atoms): 193 to 536 s each on 16 vCPUs (AMD EPYC, Intel Xeon).", "optB88-vdW single point on a slab in our DFT code, with a search for lower electronic states, 2 runs (80 to 88 atoms): 49 to 72 s each on 16 vCPUs (AMD EPYC).", "RPBE single point on a slab in our DFT code, with a search for lower electronic states, 2 runs (80 to 88 atoms): 56 to 107 s each on 16 vCPUs (AMD EPYC).", "searches for saddles and their ends with a learned potential, and not DFT (88 atoms): 20 s on one shared H100.", "rev-vdW-DF2 force constants of an adsorbate by finite differences in our DFT code, 2 runs (88 atoms): 960 to 990 s each on 16 vCPUs (Intel Xeon)."]}